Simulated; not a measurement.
{"formula": "MgCd7Te8", "space_group": "F-43m", "property": "a calculation that gave no result", "of": {"calculation": "a search for hops in a learned potential", "settings": {"ion": "Te", "by": "interstitial"}}, "method": {"name": "a search for hops in a learned potential, for the crystal as relaxed in r²SCAN+rVV10", "program": "UPET 0.3.1, and the DFT code"}, "notes": ["The remaining notes are on the crystal's structure and ground state.", "The gap in r²SCAN+rVV10 is typically 20 to 30% too narrow, by our tests.", "With spin–orbit coupling a gap in r²SCAN+rVV10 is usually too narrow, so it needn't be nearer the real one than the gap without."], "caution": "The crystal's structure or ground state is in some doubt; see the notes after the results.", "structure": {"cell": {"a": 13.013}, "sites": [["Mg", "4a", 0, 0, 0], ["Cd", "4b", 0.5, 0.5, 0.5], ["Cd", "24g", 0.0007, 0.25, 0.25], ["Te", "16e", 0.1236, 0.1236, 0.1236], ["Te", "16e", 0.625, 0.625, 0.625]], "relaxed_in": "r²SCAN+rVV10", "starting_structure": "an ordered model of a disordered alloy, made by putting other elements into a structure from the Materials Project or the Crystallography Open Database and relaxing it with the learned potential PET-OMat"}, "ground_state": {"method": "r²SCAN+rVV10", "program": "dft", "energy_above_hull_meV_per_atom": 1, "magnetic_order": "none"}, "notes_on_the_results": {"notes": ["No barrier is given for interstitial Te, since the learned potential PET-MAD lets the extra Te bond to another, as a neutral atom would and an ion wouldn't, so it may have missed the ion's own hops. So DFT had no sound path to calculate. The search ran in the learned potential PET-MAD, in a supercell of 64 atoms that repeats every 13.0 Å, with the crystal's lattice held. The interstitial and its saddles were then relaxed again in a cell of 256 atoms (22.5 Å), whose energies are given. The potential has no notion of charge. The interstitial can rest in several forms. Form A is a pair of Te atoms 2.79 Å apart that share one Te1 site. Form B, which is 0.14 eV higher, is a pair of Te atoms 2.79 Å apart that share one Te1 site. Form C, which is 0.18 eV higher, is a pair of Te atoms 2.79 Å apart that share one Te2 site. Form D, which is 0.19 eV higher, is a pair of Te atoms 2.79 Å apart that share one Te2 site. Energies are counted from the interstitial's lowest form. The interstitial's lowest hops are one from form A to form D, in which 3 atoms move together, by 1.80, 1.46 and 1.44 Å, with its saddle at 0.29 eV; one from form B to form B, in which 3 atoms move together, by 2.02, 1.53 and 1.53 Å, at 0.30 eV; one from form A to form A, in which 2 atoms move together, by 2.05 and 0.77 Å, at 0.31 eV; one from form C to form C, in which 3 atoms move together, by 1.78, 1.45 and 1.45 Å, at 0.33 eV; one from form C to form C, in which 3 atoms move together, by 1.84, 1.48 and 1.48 Å, at 0.35 eV. Of 40 candidate hops, 21 were followed to a saddle, and 10 of those proved to be several hops in a row. As the potential relaxes them, without DFT, the hops that it followed to a saddle cross the crystal along ⟨110⟩ at 0.29 eV. That figure doesn't count as a value. Every barrier, place, length and energy here, but the perfect crystal's, comes from structures that the learned potential relaxed and DFT didn't. In the supercell the potential has 0.31 eV for the saddle that limits its own easiest path, and on the same structures, with no atom moved, a second potential, PET-OMat, has 0.26 eV.", "The remaining notes are on the crystal's structure and ground state.", "The ground state's band edges weren't searched for again with spin–orbit coupling, so its gap with that may be too wide."]}, "run_times": {"this_calculation": ["The learned potential PET-MAD, relaxations and nudged elastic bands for an interstitial's hops (65 atoms, at least 21 paths, minima and saddles relaxed again with 257 atoms): 25 min on 16 vCPUs (Intel Xeon)."]}}